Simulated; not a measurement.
{"formula": "Li4WO5", "space_group": "P-1", "property": "effective masses", "method": {"name": "r²SCAN without spin–orbit coupling or phonons, as the bare bands' conductivity masses, averaged over each edge's carriers at 300 K", "program": "The DFT code and BoltzTraP2 26.3.1"}, "notes": ["A carrier's mass is the harmonic mean over directions.", "The distance to the next band is the least at one k-point, among the states within 0.1 eV of the edge.", "Spin–orbit coupling on its heavy atoms can change the masses markedly.", "Coordinates of k are in the reciprocal axes of the conventional cell.", "The remaining notes are on the crystal's structure and ground state.", "In a wide-gap oxide of Ti, V, Nb, Ta, Mo or W, the gap in r²SCAN is typically 0 to 15% below the measured edge of absorption, by our tests."], "caution": "Some of these results are doubtful; see the notes after them.", "values": {"electron_mass_mₑ": 3.4, "electron_masses_by_direction_mₑ": {"at 29° from the normal to the ab plane": 2.4, "at 22° from a": 3.7, "at 28° from b": 5.1}, "electron_density_of_states_mass_mₑ": 7.7, "effective_density_of_conduction_states_at_300_K_per_cm3": 5.4e+20, "conduction_bottom_at": "near k = (0.3, −0.47, 0.31)", "distance_to_the_next_conduction_band_eV": 0.1, "hole_mass_mₑ": 4.0, "hole_masses_by_direction_mₑ": {"at 46° from the normal to the bc plane": 2.5, "at 44° from the normal to the bc plane": 4.2, "at 37° from the normal to the ab plane": 8.1}, "hole_density_of_states_mass_mₑ": 9.2, "effective_density_of_valence_states_at_300_K_per_cm3": 7e+20, "valence_top_at": "near k = (0.15, 0.46, −0.05)", "distance_to_the_next_valence_band_eV": 0.03}, "structure": {"cell": {"a": 5.059, "b": 5.094, "c": 7.703, "alpha": 108.5, "beta": 101.8, "gamma": 101.29}, "sites": [["Li", "1a", 0, 0, 0], ["Li", "1f", 0.5, 0, 0.5], ["Li", "2i", 0.0703, 0.1929, 0.6977], ["Li", "2i", 0.1945, 0.3846, 0.3893], ["Li", "2i", 0.2788, 0.5965, 0.0982], ["W", "2i", 0.3917, 0.7795, 0.7821], ["O", "2i", 0.0737, 0.6094, 0.8451], ["O", "2i", 0.1663, 0.8118, 0.5722], ["O", "2i", 0.2779, 0.0107, 0.249], ["O", "2i", 0.3684, 0.1752, 0.9583], ["O", "2i", 0.4494, 0.4313, 0.664]], "relaxed_in": "r²SCAN", "starting_structure": "a calculated one from the Open Quantum Materials Database"}, "ground_state": {"method": "r²SCAN", "program": "dft", "energy_above_hull_meV_per_atom": 0, "magnetic_order": "none"}, "notes_on_the_results": {"notes": ["HSE06 puts the valence top near k = (−0.49, 0.11, 0.46), so the holes' masses may differ from these.", "The remaining notes are on the crystal's structure and ground state.", "Learned potentials relaxed some other structures of this formula and put them higher, and DFT didn't calculate them, so one may still be lower."], "on_the_method": {"known_error": "We have no test on bands as narrow as its electrons' and holes', whose masses depend strongly on the functional, and whose real carriers often hop as small polarons."}}, "run_times": {"this_property": ["r²SCAN single point with band energies, 5 runs (20 atoms, 72 k-points): from 9 s (bands at 162 k-points) to 14 s (bands at 320 k-points) on 16 vCPUs (AMD EPYC), summing to 57 s.", "r²SCAN single point with band energies (20 atoms, 72 k-points, bands at 2 k-points): 11 s on 4 vCPUs (AMD EPYC).", "BoltzTraP2, band interpolation and Boltzmann transport (20 atoms, 11 bands, 606 irreducible k-points): 24 s on 4 vCPUs (AMD EPYC).", "Together these used 18 vCPU-minutes."]}}